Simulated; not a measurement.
{"formula": "Hf2ZrCo", "space_group": "Pnma", "property": "plasma frequency and Fermi velocity", "method": {"name": "r²SCAN", "program": "The DFT code and BoltzTraP2 26.3.1", "known_error": "In our tests on 28 metals, its plasma frequencies missed the measured ones by 13% in the median and were mostly too high, most of all in the magnets Fe and FeSn, at 1.7 and 2.6 times the measured."}, "notes": ["BoltzTraP2 interpolated the bands from 752 irreducible k-points. The sums over the Fermi surface are at 300 K, without spin–orbit coupling. The plasma frequency is Drude's, unscreened. All electrons are taken to have one mean free path λ, which isn't calculated. Correlations that make electrons heavier are left out.", "The remaining notes are on the crystal's structure and ground state.", "r²SCAN puts the magnetic metals Cr, Fe and Co too low in energy beside many of their compounds, so one that has been made can seem unstable, most of all where that element is among its competing phases."], "structure": {"cell": {"a": 6.128, "b": 8.957, "c": 5.716}, "sites": [["Hf", "8d", 0.183, 0.0624, 0.1673], ["Zr", "4c", 0.0326, 0.25, 0.6529], ["Co", "4c", 0.3853, 0.25, 0.4227]], "relaxed_in": "r²SCAN", "starting_structure": "a calculated one from the Alexandria database"}, "values": {"plasma_frequency_eV": 2.09, "rms_fermi_velocity_1e5_m_per_s": 1.59, "resistivity_times_mean_free_path_1e-16_ohm_m2": 19.4, "lowest_plasma_frequency_eV": 1.78, "highest_plasma_frequency_eV": 2.51, "resistivity_times_mean_free_path_along_best_axis_1e-16_ohm_m2": 14.5, "resistivity_times_mean_free_path_along_worst_axis_1e-16_ohm_m2": 24.4}, "ground_state": {"method": "r²SCAN", "program": "dft", "energy_above_hull_meV_per_atom": 78, "magnetic_order": "none"}, "notes_on_the_results": {"notes": ["The plasma frequency is 2.51 eV along b, 1.89 along c and 1.78 along a, with a root mean square of 2.09. On their own k-mesh, these sums have 1.29 states per eV and atom at the Fermi level.", "The resistivity times λ is 14.5 × 10⁻¹⁶ Ω m² along b, 22.4 along c and 24.4 along a, with a harmonic mean of 19.4.", "The remaining notes are on the crystal's structure and ground state.", "Another structure of this formula, one from Alexandria in space group Cmcm, lies 7 meV per atom below the crystal."]}, "run_times": {"this_property": ["r²SCAN single point with band energies, 7 runs (16 atoms, 150 k-points): from 22 s (bands at 54 k-points) to 1.8 min (bands at 320 k-points) on 16 vCPUs (Intel Xeon), summing to 7.4 min.", "BoltzTraP2, band interpolation and Boltzmann transport, 4 runs (16 atoms): from 3 s (12 bands, 54 irreducible k-points) to 6 s (12 bands, 752 irreducible k-points) on 4 vCPUs (Intel Xeon), summing to 16 s.", "Together these used 2.0 vCPU-hours."]}}